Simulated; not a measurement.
{"formula": "AsTeSe", "space_group": "C2/m", "property": "band gap", "method": {"name": "HSE06, without phonons or spin–orbit coupling, but for the values that name the coupling", "program": "dft"}, "notes": ["The change that spin–orbit coupling makes to the gap is from HSE06 made self-consistent with it.", "In our tests on 16 gaps under 4 eV, HSE06 with the coupling was 0.2 eV narrower than measured on average, and it can be 1 eV narrower in an ionic crystal.", "Coordinates of k are in the reciprocal axes of the conventional cell.", "The remaining notes are on the crystal's structure and ground state.", "The ground state's two gaps alone don't show whether spin–orbit coupling has inverted the bands."], "structure": {"cell": {"a": 11.079, "b": 3.993, "c": 7.981, "beta": 106.29}, "sites": [["As", "4i", 0.1272, 0, 0.3415], ["Te", "4i", 0.373, 0, 0.9166], ["Se", "4i", 0.3496, 0, 0.4028]], "relaxed_in": "r²SCAN+rVV10", "starting_structure": "a calculated one from the Alexandria database"}, "values": {"band_gap_eV": 0.65, "gap_type": "direct", "valence_top_at": "zone-boundary point k = (1, 0, −0.5)", "conduction_bottom_at": "zone-boundary point k = (1, 0, −0.5)", "least_direct_gap_eV": 0.65, "band_gap_with_spin_orbit_eV": 0.42, "least_direct_gap_with_spin_orbit_eV": 0.42}, "ground_state": {"method": "r²SCAN+rVV10", "program": "dft", "energy_above_hull_meV_per_atom": 38, "band_gap_eV": 0.33, "band_gap_with_spin_orbit_eV": 0.15, "magnetic_order": "none"}, "notes_on_the_results": {"on_the_method": {"known_error": "In our tests on 27 semiconductors to which it gave under 1 eV, HSE06 missed the measured gap by 0.2 eV on average."}}, "run_times": {"this_property": ["HSE06 single point with band energies, 3 runs (6 atoms): from 37 s (60 k-points, bands at 3 k-points) to 57 s (108 k-points, bands at 3 k-points) on 16 vCPUs (AMD EPYC), summing to 2.4 min.", "HSE06+SOC single point with band energies, 2 runs (6 atoms, 60 k-points): 4.0 min (bands at 1 k-point) and 5.2 min (bands at 5 k-points) on 16 vCPUs (AMD EPYC).", "Together these used 3.1 vCPU-hours."]}}